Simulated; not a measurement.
{"formula": "RbLaPdO3", "space_group": "C2/m", "property": "relaxed structure and formation energy", "method": {"name": "r²SCAN", "program": "dft", "known_error": "On oxides and halides in our tests, it missed measured formation enthalpies by 0.07 eV per atom and volumes by 1% on average. Its competing phases and elements may have used any of our builds. Put on one zero, their energies agreed within 0.13 meV per atom in nine of ten, but about one magnetic run in fifty ended in another state."}, "notes": ["A learned potential took the relaxation's first steps, and DFT finished it. No distortion of lower symmetry was looked for, except any that an order of spins or orbitals brings, so the crystal may be unstable against one.", "The hull is built from a list of measured and predicted phases of these elements, in the same method. Most of those were relaxed by a learned potential and then loosely by DFT, which in a few left the potential's cell as it was.", "In our tests the cohesive energies of 22 transition metals missed by 0.4 eV per atom on average, and a compound carries its elements' errors in proportion.", "A label such as O1 counts that element's sites, in the structure's order.", "Our list of phases has no other structure of this formula, so none was compared."], "caution": "Some of these results are doubtful; see the notes after them.", "structure": {"cell": {"a": 13.509, "b": 3.997, "c": 7.804, "beta": 105.18}, "sites": [["Rb", "4i", 0.1398, 0, 0.0625], ["La", "4i", 0.1501, 0, 0.5797], ["Pd", "4i", 0.4921, 0, 0.7149], ["O", "4i", 0.0075, 0, 0.314], ["O", "4i", 0.3333, 0, 0.6296], ["O", "4i", 0.3519, 0, 0.2275]], "relaxed_in": "r²SCAN", "before_relaxation": {"source": "a calculated one, made by putting other elements into a structure from the Materials Project or the Crystallography Open Database and relaxing it with the learned potential PET-OMat", "space_group": "C2/m", "cell": {"a": 13.575, "b": 4.012, "c": 7.942, "beta": 105.14}, "sites": [["Rb", "4i", 0.1404, 0, 0.063], ["La", "4i", 0.1502, 0, 0.5791], ["Pd", "4i", 0.4918, 0, 0.7136], ["O", "4i", 0.008, 0, 0.3192], ["O", "4i", 0.3326, 0, 0.6279], ["O", "4i", 0.3514, 0, 0.2302]]}}, "values": {"formation_energy_eV_per_atom": -2.164, "energy_above_hull_meV_per_atom": 0, "cohesive_energy_eV_per_atom": 5.05, "band_gap_eV": 0.66, "gap_is_direct": false, "least_direct_gap_eV": 1.17, "density_g_per_cm3": 6.19, "volume_Å3_per_atom": 16.94, "magnetic_order": "none", "dimensions_of_bonding": 3, "is_polar": false, "nearest_neighbours_Å": {"Pd–O": 2.01, "La–O": 2.4, "Rb–O": 2.82}, "neighbours": {"Rb": "7 O at 2.82 to 3.09 Å", "La": "7 O at 2.40 to 2.63 Å", "Pd": "4 O (2 at 2.01, 1 at 2.04 and 1 at 2.07 Å) [PdO₄ square]", "O1": "2 Pd at 2.01 Å (167° apart), 2 La at 2.43 and 2.48 Å and 2 Rb at 2.98 and 3.09 Å", "O2": "1 Pd at 2.07 Å, 3 La (1 at 2.40 and 2 at 2.63 Å) and 2 Rb at 3.07 Å", "O3": "1 Pd at 2.04 Å, 2 La at 2.51 Å and 3 Rb (1 at 2.82 and 2 at 3.04 Å)"}, "shortest_distances_of_other_pairs_Å": {"La–Pd": 3.26, "Pd–Pd": 3.42, "Rb–Pd": 3.44, "Rb–Rb": 3.65, "Rb–La": 3.81, "La–La": 3.82}, "lowest_mixture_of_other_formulas": [{"formula": "La2Pd2O5", "space_group": "P4_2/m", "share_of_atoms": 0.409, "formation_energy_eV_per_atom": -2.401, "structure_is_from": "the Materials Project"}, {"formula": "RbLaO2", "space_group": "R-3m", "share_of_atoms": 0.303, "formation_energy_eV_per_atom": -2.827, "structure_is_from": "the Materials Project"}, {"formula": "Rb3Pd2O4", "space_group": "Cmcm", "share_of_atoms": 0.273, "formation_energy_eV_per_atom": -1.129, "structure_is_by_analogy": true}, {"formula": "Pd", "share_of_atoms": 0.015}], "energy_above_that_mixture_meV_per_atom": -18}, "notes_on_the_results": {"notes": ["With a gap as narrow as this crystal's, r²SCAN can put the wrong valley lowest, as it does in Ge.", "Through its 7 O, La shares edges with 5 La and 4 Pd, and a corner with 1 Pd. Through its 4 O, Pd shares edges with 4 La, and corners with 1 La and 2 Pd (Pd–O–Pd 167°). That count leaves out Rb.", "The formation energy is relative to bcc Rb, double hcp La, fcc Pd (ferromagnetic in r²SCAN, unlike the real metal; the moments lower that metal by about 10 meV per Pd atom) and O₂ molecules.", "The relaxed crystal is itself among the listed phases, one from OQMD.", "No moments survive from a start with parallel spins.", "The band gap is indirect, from the zone-boundary point k = (0.5, 0.5, 0) to the zone-boundary point k = (1, 0, 0). The least direct gap lies at the zone-boundary point k = (1, 0, 0). Here k is in the reciprocal axes of the conventional cell.", "In our tests on compounds of Rh, Ir, Pd, Pt or Au with oxygen or a halogen, so narrow a gap in r²SCAN was typically 45 to 65% narrower than HSE06's, which may itself be too wide."]}, "run_times": {"relaxation_and_ground_state": ["r²SCAN single point, 3 runs (12 atoms): from 11 s (60 k-points, spin-polarised) to 31 s (200 k-points) on 4 vCPUs, summing to 55 s.", "r²SCAN relaxation (12 atoms, 108 k-points, 6 steps): 24 s on 4 vCPUs (Intel Xeon 6975P-C).", "r²SCAN single point with band energies (12 atoms, 120 k-points, bands at 183 k-points): 12 s on 16 vCPUs (AMD EPYC).", "r²SCAN single point with band energies (12 atoms, 120 k-points, bands at 20 k-points): 14 s on 4 vCPUs (AMD EPYC).", "Together these used 9.4 vCPU-minutes."]}}